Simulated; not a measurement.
{"formula": "C14H16CoO9", "space_group": "P-1", "property": "electric field gradients and quadrupole couplings", "method": {"name": "r²SCAN+rVV10", "program": "dft", "known_error": "In our tests on 74 crystals, none a known magnet or with a U, 83 quadrupole couplings lay typically 10% from the measured ones, but small ones can be far off, and in four salts with nearly degenerate d orbitals Fe's Mössbauer splittings were mostly 1.6 to 3 times too large."}, "notes": ["The gradients are for atoms at rest. Vzz is the tensor's principal value of largest size. A coupling is the size of eQVzz/h, for the isotope's tabulated quadrupole moment Q (Stone, IAEA, INDC(NDS)-0833, 2021). A site's number counts its element's sites in the structure's order.", "The gradients are those of the magnetic state, whose order, uneven filling of the orbitals or slight distortion can give a site a gradient or an asymmetry that the structure's symmetry forbids. Where it makes a site's atoms differ, the largest is given. An NQR line leaves out the hyperfine field of that order, which would split it.", "Our tests had no ²H. Where water or a CH₃, NH₃ or NH₄ group turns, a measured coupling is an average, and can be far smaller.", "The remaining notes are on the crystal's structure and ground state.", "Without a U, the gap in r²SCAN+rVV10 of a compound with moments on an open d shell can be several times too narrow.", "r²SCAN+rVV10 can choose the wrong magnetic order, or give one to a crystal that really has none."], "caution": "Some of these results are doubtful; see the notes after them.", "values": {"sites": {"Co1": {"Vzz_1e21_V_per_m2": 10.7, "asymmetry": 0.18, "Vzz_axis": "at 65° to its shortest bond (to O)", "isotope": "59Co", "quadrupole_coupling_size_MHz": 108, "highest_NQR_line_MHz": 23.1}, "Co2": {"Vzz_1e21_V_per_m2": -12.4, "asymmetry": 0.66, "Vzz_axis": "at 36° to its shortest bond (to O)", "isotope": "59Co", "quadrupole_coupling_size_MHz": 126, "highest_NQR_line_MHz": 25.8}, "H1": {"Vzz_1e21_V_per_m2": 2.6, "asymmetry": 0.07, "isotope": "2H", "quadrupole_coupling_size_MHz": 0.18, "highest_NQR_line_MHz": 0.138}, "H2": {"Vzz_1e21_V_per_m2": 3.68, "asymmetry": 0.07, "isotope": "2H", "quadrupole_coupling_size_MHz": 0.254, "highest_NQR_line_MHz": 0.195}, "H3": {"Vzz_1e21_V_per_m2": 2.81, "asymmetry": 0.08, "isotope": "2H", "quadrupole_coupling_size_MHz": 0.194, "highest_NQR_line_MHz": 0.149}, "H4": {"Vzz_1e21_V_per_m2": 2.99, "asymmetry": 0.11, "isotope": "2H", "quadrupole_coupling_size_MHz": 0.206, "highest_NQR_line_MHz": 0.16}, "H5": {"Vzz_1e21_V_per_m2": 2.95, "asymmetry": 0.07, "isotope": "2H", "quadrupole_coupling_size_MHz": 0.204, "highest_NQR_line_MHz": 0.156}, "H6": {"Vzz_1e21_V_per_m2": 3.28, "asymmetry": 0.11, "isotope": "2H", "quadrupole_coupling_size_MHz": 0.227, "highest_NQR_line_MHz": 0.176}, "H7": {"Vzz_1e21_V_per_m2": 3.81, "asymmetry": 0.12, "isotope": "2H", "quadrupole_coupling_size_MHz": 0.263, "highest_NQR_line_MHz": 0.205}, "H8": {"Vzz_1e21_V_per_m2": 3.02, "asymmetry": 0.11, "isotope": "2H", "quadrupole_coupling_size_MHz": 0.209, "highest_NQR_line_MHz": 0.162}, "H9": {"Vzz_1e21_V_per_m2": 2.58, "asymmetry": 0.08, "isotope": "2H", "quadrupole_coupling_size_MHz": 0.178, "highest_NQR_line_MHz": 0.137}, "H10": {"Vzz_1e21_V_per_m2": 3.0, "asymmetry": 0.1, "isotope": "2H", "quadrupole_coupling_size_MHz": 0.207, "highest_NQR_line_MHz": 0.161}, "H11": {"Vzz_1e21_V_per_m2": 2.62, "asymmetry": 0.07, "isotope": "2H", "quadrupole_coupling_size_MHz": 0.181, "highest_NQR_line_MHz": 0.139}, "H12": {"Vzz_1e21_V_per_m2": 2.94, "asymmetry": 0.07, "isotope": "2H", "quadrupole_coupling_size_MHz": 0.203, "highest_NQR_line_MHz": 0.156}, "H13": {"Vzz_1e21_V_per_m2": 3.61, "asymmetry": 0.1, "isotope": "2H", "quadrupole_coupling_size_MHz": 0.249, "highest_NQR_line_MHz": 0.193}, "H14": {"Vzz_1e21_V_per_m2": 2.8, "asymmetry": 0.08, "isotope": "2H", "quadrupole_coupling_size_MHz": 0.194, "highest_NQR_line_MHz": 0.149}, "H15": {"Vzz_1e21_V_per_m2": 2.62, "asymmetry": 0.08, "isotope": "2H", "quadrupole_coupling_size_MHz": 0.181, "highest_NQR_line_MHz": 0.139}, "H16": {"Vzz_1e21_V_per_m2": 3.36, "asymmetry": 0.12, "isotope": "2H", "quadrupole_coupling_size_MHz": 0.232, "highest_NQR_line_MHz": 0.181}, "C1": {"Vzz_1e21_V_per_m2": 4.11, "asymmetry": 0.14}, "C2": {"Vzz_1e21_V_per_m2": -3.58, "asymmetry": 0.18}, "C3": {"Vzz_1e21_V_per_m2": 2.13, "asymmetry": 0.47}, "C4": {"Vzz_1e21_V_per_m2": 1.22, "asymmetry": 0.2}, "C5": {"Vzz_1e21_V_per_m2": 2.75, "asymmetry": 0.33}, "C6": {"Vzz_1e21_V_per_m2": 3.86, "asymmetry": 0.37}, "C7": {"Vzz_1e21_V_per_m2": 2.15, "asymmetry": 0.44}, "C8": {"Vzz_1e21_V_per_m2": -3.63, "asymmetry": 0.2}, "C9": {"Vzz_1e21_V_per_m2": 2.84, "asymmetry": 0.04}, "C10": {"Vzz_1e21_V_per_m2": 1.3, "asymmetry": 0.23}, "C11": {"Vzz_1e21_V_per_m2": 2.14, "asymmetry": 0.08}, "C12": {"Vzz_1e21_V_per_m2": 4.13, "asymmetry": 0.18}, "C13": {"Vzz_1e21_V_per_m2": 2.92, "asymmetry": 0.28}, "C14": {"Vzz_1e21_V_per_m2": 4.07, "asymmetry": 0.38}, "O1": {"Vzz_1e21_V_per_m2": 17.3, "asymmetry": 0.74, "isotope": "17O", "quadrupole_coupling_size_MHz": 10.7, "highest_NQR_line_MHz": 2.95}, "O2": {"Vzz_1e21_V_per_m2": -13.8, "asymmetry": 0.73, "isotope": "17O", "quadrupole_coupling_size_MHz": 8.53, "highest_NQR_line_MHz": 2.36}, "O3": {"Vzz_1e21_V_per_m2": -12.1, "asymmetry": 0.67, "isotope": "17O", "quadrupole_coupling_size_MHz": 7.47, "highest_NQR_line_MHz": 2.09}, "O4": {"Vzz_1e21_V_per_m2": -11.6, "asymmetry": 0.91, "isotope": "17O", "quadrupole_coupling_size_MHz": 7.19, "highest_NQR_line_MHz": 1.93}, "O5": {"Vzz_1e21_V_per_m2": -12.7, "asymmetry": 0.78, "isotope": "17O", "quadrupole_coupling_size_MHz": 7.87, "highest_NQR_line_MHz": 2.16}, "O6": {"Vzz_1e21_V_per_m2": -11.1, "asymmetry": 0.82, "isotope": "17O", "quadrupole_coupling_size_MHz": 6.89, "highest_NQR_line_MHz": 1.88}, "O7": {"Vzz_1e21_V_per_m2": -13.3, "asymmetry": 0.6, "isotope": "17O", "quadrupole_coupling_size_MHz": 8.21, "highest_NQR_line_MHz": 2.32}, "O8": {"Vzz_1e21_V_per_m2": 17.6, "asymmetry": 0.69, "isotope": "17O", "quadrupole_coupling_size_MHz": 10.9, "highest_NQR_line_MHz": 3.03}, "O9": {"Vzz_1e21_V_per_m2": -12.1, "asymmetry": 0.68, "isotope": "17O", "quadrupole_coupling_size_MHz": 7.46, "highest_NQR_line_MHz": 2.08}}}, "structure": {"cell": {"a": 4.647, "b": 5.56, "c": 26.436, "alpha": 89.32, "beta": 90.49, "gamma": 85.87}, "sites": [["Co", "1a", 0, 0, 0], ["Co", "1f", 0.5, 0, 0.5], ["H", "2i", 0.049, 0.5333, 0.6384], ["H", "2i", 0.0461, 0.2955, 0.5056], ["H", "2i", 0.0502, 0.8673, 0.875], ["H", "2i", 0.0641, 0.4157, 0.2764], ["H", "2i", 0.0588, 0.1761, 0.8064], ["H", "2i", 0.0689, 0.9391, 0.4331], ["H", "2i", 0.1808, 0.5402, 0.9644], ["H", "2i", 0.2782, 0.379, 0.4652], ["H", "2i", 0.2006, 0.6351, 0.0967], ["H", "2i", 0.2497, 0.5464, 0.1952], ["H", "2i", 0.3088, 0.6801, 0.6747], ["H", "2i", 0.2722, 0.3231, 0.7279], ["H", "2i", 0.3148, 0.7213, 0.4288], ["H", "2i", 0.385, 0.737, 0.3426], ["H", "2i", 0.3765, 0.8104, 0.1419], ["H", "2i", 0.4114, 0.7311, 0.9686], ["C", "2i", 0.1656, 0.6976, 0.6416], ["C", "2i", 0.2051, 0.0818, 0.3138], ["C", "2i", 0.2024, 0.8484, 0.8442], ["C", "2i", 0.2075, 0.2538, 0.2759], ["C", "2i", 0.2079, 0.0168, 0.8062], ["C", "2i", 0.3486, 0.721, 0.5949], ["C", "2i", 0.3927, 0.8703, 0.3124], ["C", "2i", 0.4023, 0.6441, 0.8439], ["C", "2i", 0.4, 0.2208, 0.235], ["C", "2i", 0.4032, 0.3908, 0.1948], ["C", "2i", 0.4059, 0.9893, 0.766], ["C", "2i", 0.4084, 0.7007, 0.108], ["C", "2i", 0.4175, 0.1619, 0.7266], ["C", "2i", 0.485, 0.1353, 0.9329], ["O", "2i", 0.0304, 0.0966, 0.3547], ["O", "2i", 0.2339, 0.6784, 0.9837], ["O", "2i", 0.2348, 0.1849, 0.9495], ["O", "2i", 0.2495, 0.3187, 0.5001], ["O", "2i", 0.2183, 0.8375, 0.4515], ["O", "2i", 0.2695, 0.8834, 0.5628], ["O", "2i", 0.3475, 0.0439, 0.0535], ["O", "2i", 0.379, 0.492, 0.884], ["O", "2i", 0.4336, 0.4247, 0.4083]], "relaxed_in": "r²SCAN+rVV10", "starting_structure": "a measured one from the Crystallography Open Database"}, "ground_state": {"method": "r²SCAN+rVV10", "program": "dft", "energy_above_hull_meV_per_atom": 166, "magnetic_order": "antiferromagnetic", "kind_of_order_is_decided_in_this_method": false}, "notes_on_the_results": {"notes": ["By Löwdin's projections, Co1's d orbitals hold 7.24 electrons, and dxy + dx²−y² − (dxz + dyz)/2 − dz² is +0.34, with z along the axis of Vzz; Co2's d orbitals hold 7.26 electrons, and dxy + dx²−y² − (dxz + dyz)/2 − dz² is −0.40, with z along the axis of Vzz. These counts move charge from anions to cations, so they compare only between sites with like neighbours, and to about 0.03 electron. A positive imbalance makes Vzz more positive, but uneven p orbitals, which aren't counted, often outweigh it.", "Where the asymmetry is near 1, Vzz's sign and axis say little.", "The remaining notes are on the crystal's structure and ground state.", "Its volume ends 5% smaller than in the measured structure from which it began. The calculation leaves out thermal and zero-point expansion."]}, "run_times": {"this_property": ["r²SCAN+rVV10 single point with electric field gradients (160 atoms, 48 k-points, spin-polarised): 67 min on 16 vCPUs (AMD EPYC).", "r²SCAN+rVV10 single point (160 atoms, 48 k-points, spin-polarised): 53 min on 16 vCPUs (AMD EPYC).", "Together these used 32 vCPU-hours."]}}